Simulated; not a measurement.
{"series": "The residual resistivity of amorphous V–Si", "what_changes": "the share of Si", "about": "These values are gathered from the members' own records, and the series may have further members that aren't given here. A pair of members is compared in the methods that have both. The methods disagree on it if two put it in opposite orders, each by more than any stated margin, and it's otherwise too close to tell if one is within that margin. Signs are counted likewise. A percentage is null where the mean size is within the margin. Agreement between methods doesn't show that they're right.", "quantities": [{"quantity": "the residual resistivity, in µΩ·cm", "methods_and_checks": ["The Kubo–Greenwood formula on plane-wave DFT in VASP, with our own extrapolation from an added scattering rate η to none, in three glasses of about 140 atoms that a learned potential quenched, with their atoms at rest after relaxations by a learned potential and then PBEsol. The cells' scatter leaves a value unsure by several per cent or more, in all the methods alike, so close members' order is unsure. We haven't tested the size of the glass's cell, or the speed of its quench. This method missed its lab check on glasses. r²SCAN (or PBEsol, for one with moments) was off by a factor of 1.5 on average, where our limit for passing is 1.35, against the measured resistivities of 14 amorphous alloys of transition metals with Si, Al or N. It was too low for 12 of them, and sevenfold too low for the richest in Si. It also put two of Ti with Si in the wrong order, among three pairs that differ only in composition. All were of two elements, only one had N, and none had Cu, Ru, Rh, Ir, B, C, O or two transition metals."], "members": [{"member": "25.0 at.% Si", "note": "Its moments began parallel, and its electrons' spins never flip. Unaligned moments or spin–orbit coupling could raise the value. r²SCAN tends to overestimate metals' moments.", "PBEsol": 156.0, "r²SCAN": 167.0, "LDA": 152.0}, {"member": "66.7 at.% Si", "note": "Its moments began parallel, and its electrons' spins never flip. Unaligned moments or spin–orbit coupling could raise the value. r²SCAN tends to overestimate metals' moments. In our lab check, glasses with 65% of Si or more came out too low, by up to sevenfold. A relaxation stopped early, with forces of up to 0.09 eV/Å and pressures of up to 0.2 GPa.", "PBEsol": 198.0, "r²SCAN": 221.0, "LDA": 198.0}], "agreement": {"margin": 10.0, "all methods": {"on_each_member's_sign": {"agree": 2, "disagree": 0}, "on_each_pair's_order": {"agree": 1, "disagree": 0}}, "r²SCAN against PBEsol": {"on_each_member's_sign": {"agree": 2, "disagree": 0}, "on_each_pair's_order": {"agree": 1, "disagree": 0}, "mean_difference": 17.0, "mean_absolute_difference_as_percent_of_the_mean_size": 9.6, "mean_absolute_difference_in_changes_between_members_as_percent_of_their_mean_size": 28.6}, "LDA against PBEsol": {"on_each_member's_sign": {"agree": 2, "disagree": 0}, "on_each_pair's_order": {"agree": 1, "disagree": 0}, "mean_difference": -2.0, "mean_absolute_difference_as_percent_of_the_mean_size": 1.1, "mean_absolute_difference_in_changes_between_members_as_percent_of_their_mean_size": 9.5}}}]}